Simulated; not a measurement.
{"material": "amorphous Si₅₈Al₄₂ oxynitride with 18% N", "nominal_atomic_percent": {"Al": 15.9, "N": 11.19, "O": 50.97, "Si": 21.95}, "how_its_cells_were_made": "The learned potential PET-MAD-S 1.6 cooled 6 melts of about 99 atoms (starting temperature 4000 to 4300 K) at 88 to 95 K/ps, with its pressure corrected to DFT's, to 45% of their starting temperature, and then to 300 K in a few ps. VASP, in r²SCAN+rVV10 without spin, then relaxed each glass's atoms and volume at 0 K. Springs kept the hot anions from pairing. So fast a quench leaves more disorder than a real glass has, and the composition may really crystallise or unmix.", "cell": "Number 5 of 6. One cell's values scatter about the glass's.", "atoms_in_the_cell": {"Al": 17, "N": 11, "O": 51, "Si": 21}, "structure": {"method": "A learned potential's quench, last relaxed in r²SCAN+rVV10 by our DFT code.", "cubic_cell_side_angstrom": 10.903, "positions_angstrom": {"Al": [[1.54, 3.94, 5.66], [4.88, 8.08, 1.01], [8.39, 1.3, 2.47], [9.64, 7.92, 8.84], [8.43, 6.65, 2.78], [9.58, 3.49, 3.83], [6.72, 4.04, 5.52], [4.55, 2.77, 6.65], [9.58, 5.62, 5.49], [4.49, 5.2, 1.35], [10.88, 1.13, 4.52], [5.79, 2.12, 0.19], [9.74, 0.07, 7.2], [10.14, 10.32, 9.96], [4.3, 5.78, 4.78], [7.95, 5.62, 10.66], [10.11, 3.17, 0.57]], "N": [[4.12, 1.44, 0.42], [4.19, 6.13, 6.61], [1.54, 8.43, 2.52], [6.81, 5.28, 9.31], [9.74, 5.59, 3.63], [7.3, 7.86, 3.69], [0.75, 0.27, 3.04], [8.68, 3.92, 5.6], [7.46, 5.76, 1.55], [9.12, 8.17, 1.89], [5.24, 3.05, 4.97]], "O": [[3.96, 9.47, 0.68], [3.74, 8.86, 6.85], [2.93, 3.79, 7.03], [5.82, 10.68, 10.23], [3.27, 4.05, 0.84], [0.5, 5.46, 5.97], [7.04, 1.1, 1.1], [5.89, 3.69, 1.08], [1.91, 5.97, 8.13], [8.08, 10.54, 2.92], [5.24, 6.54, 0.1], [6.07, 3.65, 7.23], [2.29, 9.84, 4.83], [2.94, 4.32, 4.63], [4.7, 4.86, 3.11], [3.36, 10.62, 9.34], [10.41, 0.82, 8.79], [8.5, 10.26, 10.66], [0.46, 2.91, 4.74], [0.47, 10.74, 0.22], [8.81, 7.07, 10.22], [3.76, 6.92, 1.8], [10.32, 6.71, 7.87], [8.48, 3.88, 0.27], [10.65, 8.52, 10.26], [4.02, 1.27, 7.26], [0.02, 3.19, 9.99], [6.29, 5.72, 4.99], [3.49, 2.37, 2.84], [10.77, 2.96, 7.34], [8.63, 1.39, 6.83], [10.7, 10.9, 5.78], [6.57, 9.15, 1.32], [1.88, 10.53, 7.31], [10.64, 6.25, 0.98], [9.39, 1.72, 3.87], [8.47, 3.56, 8.28], [5.22, 7.53, 8.63], [10.65, 3.89, 2.1], [9.49, 9.54, 8.24], [8.47, 6.86, 5.94], [9.84, 1.56, 1.31], [6.33, 2.52, 9.52], [4.14, 5.09, 9.09], [1.51, 2.04, 1.14], [1.25, 8.03, 6.51], [1.58, 5.78, 2.81], [6.11, 8.06, 6.19], [7.93, 3.17, 2.76], [1.9, 1.85, 8.69], [3.36, 7.14, 4.26]], "Si": [[2.28, 9.29, 6.35], [2.84, 0.64, 8.14], [2.51, 7.14, 2.89], [1.51, 9.75, 3.42], [4.21, 10.78, 10.68], [7.39, 4.12, 1.58], [7.06, 10.51, 0.34], [3.3, 5.25, 7.72], [7.82, 9.02, 2.58], [9.91, 7.65, 0.54], [0.82, 6.62, 7.15], [3.07, 2.5, 1.24], [4.12, 3.46, 3.81], [0.47, 0.82, 1.45], [0.06, 5.48, 2.41], [9.12, 2.9, 6.95], [5.37, 6.12, 9.43], [6.9, 3.72, 8.66], [4.79, 7.66, 7.05], [7.07, 7.21, 5.21], [0.35, 2.24, 8.77]]}}, "density": {"method": "The volume that VASP's r²SCAN+rVV10 gave after the learned potential's quench.", "known_error": "It was 4% from the measured density (root mean square) in 45 oxide glasses and dense films.", "g_per_cm3": 2.59}, "thermal_conductivity": {"method": "Calculated by the harmonic theory of Allen and Feldman, in r²SCAN+rVV10 without spin, by our plane-wave PAW DFT code. That relaxed the cell's atoms again at its volume, to 0.003 eV/Å, and found its force constants by perturbation theory, at 500 eV and Γ. They were interpolated to 4×4×4 wavevectors, with the long-ranged forces of the Born charges. A mode's diffusivity sums its couplings to the others by the heat flux, and we gave that sum's delta function a Gaussian's standard deviation of 1.6 meV, which is four spacings of the lower half of the modes. The modes have Bose–Einstein statistics, and the structure is frozen at every temperature. Anharmonicity, the long free paths of sound waves, any electrons' heat and a film's interfaces are left out.", "known_error": "It usually reads low, and it failed its check on films. For about 55 bulk oxide glasses at room temperature, it gave a median 0.8 of the measured value, and 0.65 to 1.1 for eight in ten. About a quarter of those were measured as diffusivities, which we multiplied by our own heat capacities. For 19 oxide and nitride films the median was 0.8 too, but that range was 0.5 to 1.6, and it predicted the changes between one laboratory's films no better than assuming none. In–Zn and In–Ga–Zn oxides read 0.45 to 0.75, and no oxide of Hf or Zr could be checked. Other temperatures are nearly unchecked, and the cold values can be much lower still, as Si₃N₄'s was at 100 K.", "at_300_k_w_per_m_k": 1.0, "along_x_y_and_z_at_300_k_w_per_m_k": [0.962, 1.02, 1.02], "by_temperature_w_per_m_k": {"100 K": 0.434, "150 K": 0.649, "200 K": 0.804, "250 K": 0.917, "300 K": 1.0, "400 K": 1.11, "500 K": 1.18, "600 K": 1.22}}, "dielectric_response": {"method": "Perturbation theory in r²SCAN+rVV10 by our DFT code, on a shifted 2×2×2 mesh, with the ions' part from the harmonic modes at Γ. One soft mode can dominate that part in a cell.", "known_error": "These weren't themselves checked against measurements. In 356 oxide cells both constants were a median 2% above those of a method in VASP, whose static constant erred by about 25% against measured oxides. That one was 1.6 to 1.8 times too high for five of nine films with much La or Zr, and only 0.4 to 0.6 of the four highest measured constants, those of Nb₂O₅, SrTa₂O₆, LaLuO₃ and a bismuth borate.", "electronic_dielectric_constant": 2.61, "static_dielectric_constant": 5.55, "mean_born_charges_e": {"Al": 2.71, "N": -2.0, "O": -1.75, "Si": 3.1}}, "run_times": ["r²SCAN+rVV10 relaxation, perturbation theory with a field and Allen–Feldman sums in our DFT code (100 atoms): 411 s on 16 vCPUs (Intel Xeon)."]}